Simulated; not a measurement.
{"formula": "Fe(OH)Br", "space_group": "C2/m", "property": "altermagnetism and spin splitting", "method": {"name": "r²SCAN+U+rVV10 (U = 2.5 eV on Fe)", "program": "dft", "known_error": "Its classing of a given order agreed with a second analysis for all 137 antiferromagnets in our tests, so it is as sure as the calculated order and structure."}, "notes": ["These values belong to the calculated collinear order, which may well not be the real one, and another order would have others.", "In the calculated order, spins are opposed in half of the Fe–Fe pairs at 3.18 Å and in all at 3.55 Å. The real crystal's pattern can be another.", "The remaining notes are on the crystal's structure and ground state.", "In our tests on oxides, the gap in r²SCAN with a U missed measured ones by 0.5 eV on average, and was about as often too wide as too narrow.", "r²SCAN+U+rVV10 can choose the wrong magnetic order, or give one to a crystal that really has none."], "caution": "The crystal's structure or ground state is in some doubt; see the notes after the results.", "values": {"is_altermagnet": false, "largest_spin_moment_within_a_sphere_μB": 3.43}, "structure": {"cell": {"a": 11.76, "b": 3.548, "c": 5.993, "beta": 109.72}, "sites": [["Fe", "4i", 0.238, 0, 0.2733], ["O", "4i", 0.3325, 0, 0.6489], ["H", "4i", 0.4199, 0, 0.6996], ["Br", "4i", 0.1069, 0, 0.8192]], "relaxed_in": "r²SCAN+U+rVV10 (U = 2.5 eV on Fe)", "starting_structure": "a calculated one, made by putting other elements into a structure from the Materials Project or the Crystallography Open Database and relaxing it with the learned potential PET-OMat"}, "ground_state": {"method": "r²SCAN+U+rVV10", "program": "dft", "energy_above_hull_meV_per_atom": 0, "magnetic_order": "antiferromagnetic"}, "notes_on_the_results": {"notes": ["It isn't an altermagnet, since a translation takes one spin's atoms to the other's, which makes the two spins' bands the same at every k-point. None of the orders that were searched is one.", "The remaining notes are on the crystal's structure and ground state.", "The lowest calculated mixture of competing phases rests on the fitted energy of Fe, with which that metal's compounds are usually off by 0.1 eV for each of its atoms, and seldom by over 0.3. Alloys and other metal-rich compounds of Fe are left out in r²SCAN+U+rVV10, and one of them might lower the mixture."]}}